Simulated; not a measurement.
{"formula": "La3YO6", "space_group": "Ia-3", "property": "electronic permittivity and Born charges", "method": {"name": "HSE06 perturbation theory, with the ions held, on the structure from r²SCAN", "program": "dft", "known_error": "In our tests of HSE06 on 19 crystals without moments, the electronic permittivity was typically 2% from the measured one, and at worst 35% too low."}, "notes": ["The indices and the reflectance, at normal incidence, hold well below the gap and above the vibrations, and the polarisability is by Clausius and Mossotti's relation.", "Tensors have x along a and y in the plane of a and b, and a Born tensor is that of the atom at its site's listed position, with a row for each direction of the field.", "The structure's stability wasn't tested in HSE06.", "The remaining notes are on the crystal's structure and ground state.", "The gap in r²SCAN is typically 20 to 30% too narrow, by our tests."], "values": {"electronic_permittivity": 3.69, "refractive_index": 1.92, "principal_refractive_indices": [1.921, 1.921, 1.921], "birefringence": 0.0, "reflectance_below_the_gap": 0.099, "electronic_polarisability_Å3_per_formula_unit": 19.8, "electronic_permittivity_tensor": [[3.69, 0, 0], [0, 3.69, 0], [0, 0, 3.69]], "born_charges_e": [{"site": "La", "mean": 3.89, "tensor": [[3.8, 0, 0], [0, 3.69, 0.4], [0, 0.43, 4.18]]}, {"site": "Y", "mean": 3.77, "tensor": [[3.77, -0.55, -0.44], [-0.44, 3.77, -0.55], [-0.55, -0.44, 3.77]]}, {"site": "O", "mean": -2.57, "tensor": [[-2.45, 0.03, 0.25], [0.08, -2.41, -0.21], [0.22, -0.18, -2.85]]}]}, "structure": {"cell": {"a": 11.192}, "sites": [["La", "24d", 0.2815, 0, 0.25], ["Y", "8a", 0, 0, 0], ["O", "48e", 0.0954, 0.1343, 0.6266]], "relaxed_in": "r²SCAN", "starting_structure": "an ordered model of a disordered alloy, made by putting other elements into a structure from the Materials Project or the Crystallography Open Database and relaxing it with the learned potential PET-OMat"}, "ground_state": {"method": "r²SCAN", "program": "dft", "energy_above_hull_meV_per_atom": 23, "magnetic_order": "none"}, "notes_on_the_results": {"notes": ["The remaining notes are on the crystal's structure and ground state.", "Another structure of this formula, one built by analogy in space group R-3, lies 20 meV per atom below the crystal."]}, "run_times": {"this_property": ["HSE06 single point (40 atoms, 2×2×2 k-mesh): 27 s on 16 vCPUs (AMD EPYC).", "HSE06 DFPT permittivity and Born charges with their ground state (40 atoms, 2×2×2 k-mesh): 5.2 min on 32 vCPUs (AMD EPYC).", "Together these used 2.9 vCPU-hours."]}}